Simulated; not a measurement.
{"formula": "C6H18I4N2Pb", "space_group": "P2_1/c", "property": "band gap under pressure", "method": {"name": "r²SCAN+rVV10, from cells of slightly less and more volume with the shape and atoms relaxed, at 0 K", "program": "dft", "known_error": "In our tests of r²SCAN on nine mostly stiff crystals without moments, the gap's dE/d ln V was on average 1.0 eV from the measured one and its dE/dP 7 meV per GPa, though a soft crystal's error per GPa can be many times that."}, "notes": ["Its molecules, chains or layers are only weakly bound to one another, so the modulus, and any slope per GPa, is rough.", "The slopes leave out spin–orbit coupling, which can change them.", "The remaining notes are on the crystal's structure and ground state.", "Without spin–orbit coupling, the gap in r²SCAN+rVV10 of a halide of Tl or Pb is typically about 10% too narrow.", "With spin–orbit coupling a gap in r²SCAN+rVV10 is usually too narrow, so it needn't be nearer the real one than the gap without."], "caution": "Some of these results are doubtful; see the notes after them.", "structure": {"cell": {"a": 11.605, "b": 8.349, "c": 9.054, "beta": 107.35}, "sites": [["N", "4e", 0.2447, 0.0051, 0.6767], ["H", "4e", 0.1764, 0.538, 0.0843], ["H", "4e", 0.211, 0.0245, 0.7683], ["H", "4e", 0.2693, 0.1164, 0.6457], ["H", "4e", 0.3105, 0.7223, 0.251], ["H", "4e", 0.3426, 0.6909, 0.9965], ["H", "4e", 0.4115, 0.5625, 0.3281], ["H", "4e", 0.3853, 0.0959, 0.4821], ["H", "4e", 0.4798, 0.7214, 0.1413], ["H", "4e", 0.4918, 0.5846, 0.8478], ["Pb", "2a", 0, 0, 0], ["C", "4e", 0.3479, 0.6105, 0.223], ["C", "4e", 0.4069, 0.6346, 0.0966], ["C", "4e", 0.4582, 0.0178, 0.5486], ["I", "4e", 0.0529, 0.6836, 0.8276], ["I", "4e", 0.2805, 0.0825, 0.0798]], "relaxed_in": "r²SCAN+rVV10", "starting_structure": "a measured one from the Crystallography Open Database"}, "values": {"gap_slope_with_pressure_meV_per_GPa": -56.2, "gap_slope_with_log_volume_eV": 0.8, "least_direct_gap_slope_with_log_volume_eV": 0.8, "hydrostatic_bulk_modulus_GPa": 14.3}, "ground_state": {"method": "r²SCAN+rVV10", "program": "dft", "energy_above_hull_meV_per_atom": 42, "band_gap_eV": 2.5, "band_gap_with_spin_orbit_eV": 1.75, "magnetic_order": "none"}, "notes_on_the_results": {"notes": ["With 2% less and more volume (steps of 0.02 in ln V), and the shape and atoms relaxed, the pressure changes by +0.31 and −0.27 GPa, which is a bulk modulus of 14.3 GPa. Each 1% of volume changes a by 0.46%, b by 0.43% and c by 0.09%, and the angles too.", "The r²SCAN+rVV10 gap changes by −17 meV when squeezed and by +15 meV when stretched, so dE/d ln V is 0.80 eV and dE/dP is −56.2 meV per GPa.", "The least direct gap changes by −17 meV when squeezed and by +15 meV when stretched, so its dE/d ln V is 0.80 eV and its dE/dP is −55.9 meV per GPa.", "A slope of under 1 eV in the volume is within the method's error, so even its sign is unsure.", "The remaining notes are on the crystal's structure and ground state.", "The ground state's band edges weren't searched for again with spin–orbit coupling, so its gap with that may be too wide."]}, "run_times": {"this_property": ["r²SCAN+rVV10 relaxation in a fixed cell, 7 runs (62 atoms, 48 k-points): from 37 s (6 steps) to 2.4 min (7 steps) on 16 vCPUs, summing to 9.0 min.", "r²SCAN+rVV10 single point with band energies, 3 runs (62 atoms, 12 k-points, bands at 23 k-points): 23 to 61 s each on 16 vCPUs, summing to 1.9 min.", "Together these used 2.9 vCPU-hours."]}}